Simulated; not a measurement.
{"formula": "Tl3Bi2PuSe6", "space_group": "C2/m", "property": "magnetic ground state among collinear orders", "method": {"name": "r²SCAN+rVV10", "program": "dft", "known_error": "On compounds of Ce, Yb and the actinides in our tests, it told rightly whether a magnet has a net moment or is an antiferromagnet in 29 of 41, and gave moments to 30 of 43 that have no magnetic order."}, "notes": ["The moments are spins alone, and a site's is that within a sphere whose radius is about 0.4 of its atom's shortest bond.", "The values with spin–orbit coupling rest on a further run, with no atom moved and the spins started along c. All the others leave it out. A small change in an actinide's spin doesn't show that the coupling matters little.", "A partly filled 5f shell has several states in r²SCAN, and a calculation can end in one that is up to 0.1 eV per atom above the lowest, with another gap and another ranking of the magnetic orders.", "The moments on plutonium are the spins alone, without the orbital moment, which opposes the spin and is usually as large or larger. The real moments on plutonium, and their order, may be quite different, or they may vanish. With five 5f electrons plutonium's real moment is about 1 μB at most, and with six it is zero, so a larger spin here doesn't mean a larger real moment.", "r²SCAN puts the filled 5f levels of plutonium too high and the empty ones too low, so the real gap may be much wider than r²SCAN's.", "The ground state's band edges weren't searched for again with spin–orbit coupling, so its gap with that may be too wide. The ground state's two gaps alone don't show whether spin–orbit coupling has inverted the bands.", "With spin–orbit coupling a gap in r²SCAN+rVV10 is usually too narrow, unless the bands are inverted, so it needn't be nearer the real one than the gap without."], "caution": "Some of these results are doubtful; see the notes after them.", "values": {"magnetic_order": "antiferromagnetic", "kind_of_order_is_decided_in_this_method": false, "net_moment_μB_per_formula_unit": 0.0, "site_moments_μB": {"Pu": [4.84, -4.84]}, "with_spin_orbit": {"sizes_of_spin_moments_μB": {"Pu": 4.65}}, "without_it_on_the_same_k_points": {"sizes_of_spin_moments_μB": {"Pu": 4.84}}, "list_of_orders": [{"order": "the ground state's order (spins opposed in all of the Pu–Pu pairs at 7.37 Å, none at 7.38 Å and none at 7.96 Å)", "energy_meV_per_magnetic_atom": -1.2}, {"order": "spins opposed in half of the Pu–Pu pairs at 7.37 Å, all at 7.38 Å and none at 7.96 Å", "energy_meV_per_magnetic_atom": -1.1}, {"order": "spins opposed in half of the Pu–Pu pairs at 7.37 Å, all at 7.38 Å and all at 7.96 Å", "energy_meV_per_magnetic_atom": -0.8}, {"order": "spins opposed in all of the Pu–Pu pairs at 7.37 Å, none at 7.38 Å and all at 7.96 Å", "energy_meV_per_magnetic_atom": -0.8}, {"order": "parallel spins", "energy_meV_per_magnetic_atom": 0}]}, "structure": {"cell": {"a": 7.385, "b": 12.749, "c": 7.956, "beta": 108.03}, "sites": [["Tl", "2a", 0, 0, 0], ["Tl", "4g", 0, 0.3334, 0], ["Bi", "4h", 0, 0.1668, 0.5], ["Pu", "2d", 0, 0.5, 0.5], ["Se", "4i", 0.2391, 0, 0.7155], ["Se", "8j", 0.2376, 0.3346, 0.7146]], "relaxed_in": "r²SCAN+rVV10", "starting_structure": "a calculated one from the Alexandria database"}, "ground_state": {"method": "r²SCAN+rVV10", "program": "dft", "energy_above_hull_meV_per_atom": 2}, "notes_on_the_results": {"notes": ["By their coarse meshes of k-points, the list's energies can be several meV off.", "The magnetic order is undecided, since the lowest states are too close to rank with confidence. One of them has a net moment of 5.0 μB per formula unit, and the values are for another. Spins are opposed in all of the Pu–Pu pairs at 7.37 Å and in none at 7.38 Å. The spins form alternating (010) layers, 6.4 Å apart. With its spins parallel, the net moment is 5.00 μB per formula unit, which counts the spin outside the spheres too. The spins lie 7.4 Å or more apart and hardly couple, so they would be paramagnetic at all but the lowest temperatures.", "This is the lowest state found from six collinear starts. The list's distances and energies, per Pu, are from rougher runs with fewer k-points, on the structure relaxed from parallel spins. With the full k-points, and relaxed only where that promised a gain, this state lies 0.7 meV per Pu below parallel spins. Relaxing this order promised next to no gain, so its structure is the one to which the parallel start relaxed. The list leaves out further states, from −0.1 up.", "A run with spin–orbit coupling can settle in several states, so it was started both afresh and from the saved density of a run without the coupling. The two ended 4 meV per Pu atom apart, which is too close to rank. The values with the coupling are those of the start from the density, and the fresh start had a gap of 0.19 eV. These starts can't rule out a still lower state. Each run that read the density was on the DFT code, and its time includes a repeat of the run that saved it."]}}